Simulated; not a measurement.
{"material": "A free film of antipolar orthorhombic (Pbca) Hf0.5Zr0.5O2 with (010) faces, 6 layers of cations thick, with its lattice free, bare", "series": ["A free film of antipolar orthorhombic (Pbca) Hf0.5Zr0.5O2 with (010) faces, 6 layers of cations thick, bare. What changes is the strain.", "A free film of Hf0.5Zr0.5O2 with faces that come from the fluorite cube's {100}, 6 layers of cations thick, with its lattice free, bare. What changes is the phase and its face.", "A free film of a compound in the phase antipolar orthorhombic (Pbca) with (010) faces, 6 layers of cations thick, with its lattice free, bare. What changes is the compound."], "method": "Plane-wave PAW DFT in VASP 6.6.1, with static nuclei and a 600 eV cutoff, on a neutral periodic film of Zr12Hf12O48 with 14 Å of vacuum and a dipole correction. It was cut from the crystal's r²SCAN+rVV10 structure (indexed on a cell of 10.023, 5.238 and 5.063 Å at 90.0°, 90.0° and 90.0°), with a face of 5.063 × 10.023 Å at 90.0°. Hf and Zr fill alternate planes, which cross the film. Energies are on a 2×1 k-mesh that is shifted off Γ. Levels are on a 2×2 one with Γ, which can miss a band's edge, and so are HSE06's energies, as differences from r²SCAN+rVV10's. One-shot HSE06 is HSE06's energy and levels on r²SCAN+rVV10's orbitals, without self-consistency. There is no vibrational energy, substrate or electrode. It began as the film that was found at that lattice with the help of the learned potential PET-MAD, whose search is in its own record, and r²SCAN+rVV10 then relaxed its atoms and its face's cell, with steps from PET-MAD. Areas are those before that, and its bonds are compared with the crystal's with that strain undone. Every atom was free, with no symmetry. The other functionals' values are single points on that structure and on its crystal's. Quantum ESPRESSO's are from its version 7.5, on PseudoDojo's norm-conserving files at 90 Ry. By our own marks, a film keeps its phase if at most a twentieth of its middle layers' bonds break, as few are new, and as vectors they lie within 0.35 Å of the crystal's on average. A bond that moves by over 1.2 Å counts as broken.", "known_errors": ["r²SCAN+rVV10's bare surface energies, as means over Wulff shapes, against 17 measured on oxides, nearly all by calorimetry on powders: 28% off on average (our mark is 25%), and 7 are too large in size; the changes between them are 79% off (mark 50%), and 37 of 49 go the right way. This missed our marks. The measurements disagree too: monoclinic ZrO2 has 3.45 J/m² by its heat of solution (Radha et al., 2009), and 1.93 by that of adsorbing water (Drazin and Castro, 2015).", "r²SCAN+rVV10's shifts of the outer atoms, against 18 from diffraction on TiO2, Al2O3, MgO and ZnO: 64% off on average (our mark is 40%), and 12 are too large in size; 16 of 18 have the right sign. This missed our marks.", "The crystals' ionisation energies in HSE06, one-shot or self-consistent, against 9 from photoemission on oxides and GaN: 7% off on average (our mark is 10%), and 3 are too large in size; the changes between them are 71% off (mark 50%), and 24 of 27 go the right way. This missed our marks.", "A search with twice the effort, from another seed, found a lower form, by over 0.02 J/m², in 0 of 40 bare films that keep their phase. The largest gain was 0.00 J/m², or 0% of their mean surface energy.", "The records give the forms so found, but a film with no such start may have missed as much.", "In PBEsol, Quantum ESPRESSO's energies for each area differ from VASP's by 1.1% on average, in 82 of our bare films.", "On average over the 306 of our bare Hf0.5Zr0.5O2 films that had both, one-shot HSE06 differs from self-consistent HSE06 by 0.2% in the energy for each area, +0.05 eV (+0.6%) in the ionisation energy and +0.13 eV (+2.4%) in the gap."], "doubts": ["Some of these results are doubtful; see the notes after them."], "thickness_at_the_crystal's_density_nm": 1.57, "r²SCAN+rVV10_phase": "Of the 84 bonds that its middle has as cut, it has broken 0, and it has made 0 new. As vectors they lie 0.06 Å from the crystal's. The coordination there is 6.9. So it keeps its phase.", "energies": {"about": "The film's energy over that of its crystal, for the area of its two faces, so it's their mean.", "surface_energy_J_per_m2": {"r²SCAN+rVV10": 2.073, "r²SCAN": 1.797, "PBEsol": 1.684, "LDA": 1.947, "one-shot HSE06": 1.638, "PBEsol in Quantum ESPRESSO": 1.673, "spread_as_percent_of_the_main_value": 21}, "the_compound's_usual_phase": "monoclinic (P2₁/c)", "the_film's_energy_over_that_phase's_crystal_meV_per_cation": {"r²SCAN+rVV10": 568.7, "r²SCAN": 515.3, "PBEsol": 485.4, "LDA": 540.9, "one-shot HSE06": 487.1}, "its_own_crystal's_part_of_that_meV_per_cation": {"r²SCAN+rVV10": 21.6, "r²SCAN": 40.9, "PBEsol": 40.9, "LDA": 26.8, "one-shot HSE06": 54.8}}, "r²SCAN+rVV10_stress": {"principal_strains_percent": [1.16, 0.11], "energy_gained_by_freeing_the_lattice_meV_per_cation": 4.7}, "levels_eV": {"the_top's_vacuum_over_the_bottom's": {"r²SCAN+rVV10": -0.84, "r²SCAN": -0.84, "PBEsol": -0.76, "LDA": -0.76}, "about_the_edges": "Against the vacuum beside each face. The film's own edges are its last filled and first empty levels, wherever in the film they lie. The crystal's edges are those of the bulk, placed by the mean potential at the middle layers' cations, so they leave out surface states and confinement.", "the_film's_own_edges": {"r²SCAN+rVV10": {"top": {"ionisation_energy": 7.46, "electron_affinity": 3.91}, "bottom": {"ionisation_energy": 8.29, "electron_affinity": 4.75}, "gap": 3.55}, "one-shot HSE06": {"top": {"ionisation_energy": 8.22, "electron_affinity": 3.46}, "bottom": {"ionisation_energy": 9.06, "electron_affinity": 4.3}, "gap": 4.77}}, "the_crystal's_edges": {"r²SCAN+rVV10": {"top": {"ionisation_energy": 8.27, "electron_affinity": 3.8}, "bottom": {"ionisation_energy": 9.11, "electron_affinity": 4.64}, "gap": 4.48}, "one-shot HSE06": {"top": {"ionisation_energy": 9.03, "electron_affinity": 3.33}, "bottom": {"ionisation_energy": 9.87, "electron_affinity": 4.16}, "gap": 5.7}}}, "r²SCAN+rVV10_structure": {"about": "Coordinations are Hoppe's effective ones, with their weighted bond lengths. An anion's charge is Bader's, with its hydrogens'. A face's anions are those down to 1.2 Å under its outer layer of cations.", "space_group_within_0.05_A": "Pc", "its_cut_leaves_two_like_faces": true, "the_crystal": {"coordination": 6.9, "bond_A": 2.141, "bader_charge_e": 2.67, "anions": ["8 O on 3 cations at 2.11 Å, -1.33 e", "8 O on 4 cations at 2.18 Å, -1.34 e"]}, "layers_of_cations_from_the_top": {"coordination": [5.0, 6.8, 6.8, 6.9, 6.8, 5.1], "bond_A": [2.065, 2.137, 2.145, 2.145, 2.139, 2.053], "bader_charge_e": [2.58, 2.67, 2.67, 2.67, 2.67, 2.58]}, "spacings_between_them_A": [2.532, 2.631, 2.605, 2.621, 2.508], "their_changes_from_the_crystal's_percent": [-3.3, 0.4, -0.5, 0.1, -4.3], "each_face's_anions_and_any_foreign_ones_inside": {"top": ["4 O on 2 cations at 1.99 Å, -1.23 e", "2 O on 3 cations at 2.15 Å, -1.34 e", "2 O on 4 cations at 2.21 Å, -1.35 e"], "bottom": ["4 O on 2 cations at 1.96 Å, -1.21 e", "2 O on 3 cations at 2.09 Å, -1.33 e", "2 O on 4 cations at 2.27 Å, -1.38 e"]}, "cell_A": [[5.069, 0.0, 0.0], [0.0, 10.139, 0.0], [0.0, 0.0, 29.1]], "fractional_positions": {"O": "0.0340 0.9973 0.7601; 0.4663 0.4972 0.7601; 0.5555 0.7813 0.7514; 0.9444 0.2813 0.7514; 0.0672 0.7141 0.7032; 0.4326 0.2142 0.7032; 0.9789 0.4839 0.6815; 0.5207 0.9840 0.6814; 0.0215 0.9830 0.6741; 0.4780 0.4830 0.6740; 0.9300 0.2231 0.6594; 0.5697 0.7231 0.6594; 0.3887 0.2878 0.6103; 0.1107 0.7878 0.6103; 0.9874 0.5211 0.5927; 0.5121 0.0211 0.5926; 0.0169 0.0272 0.5865; 0.4825 0.5272 0.5865; 0.8795 0.2914 0.5674; 0.6198 0.7914 0.5674; 0.1220 0.7141 0.5213; 0.3773 0.2141 0.5213; 0.4973 0.4779 0.5016; 0.0018 0.9779 0.5016; 0.4983 0.9793 0.4980; 0.0009 0.4793 0.4980; 0.8796 0.2114 0.4777; 0.6195 0.7114 0.4777; 0.3735 0.2857 0.4300; 0.1254 0.7857 0.4300; 0.9949 0.5246 0.4112; 0.5040 0.0246 0.4112; 0.0078 0.0228 0.4104; 0.4911 0.5228 0.4104; 0.6211 0.7896 0.3884; 0.8777 0.2896 0.3884; 0.4252 0.2358 0.3344; 0.0733 0.7359 0.3344; 0.0201 0.9834 0.3284; 0.4784 0.4833 0.3284; 0.9834 0.4820 0.3148; 0.5152 0.9821 0.3147; 0.5700 0.7148 0.2999; 0.9284 0.2148 0.2999; 0.0276 0.7141 0.2424; 0.4706 0.2142 0.2424; 0.0193 0.9877 0.2399; 0.4789 0.4877 0.2399", "Hf": "0.2470 0.3783 0.7236; 0.2529 0.8783 0.7236; 0.2252 0.6157 0.6410; 0.2743 0.1157 0.6410; 0.2456 0.3855 0.5507; 0.2537 0.8855 0.5507; 0.2511 0.6155 0.4613; 0.2479 0.1155 0.4613; 0.2325 0.3854 0.3725; 0.2662 0.8854 0.3725; 0.2614 0.6024 0.2782; 0.2370 0.1024 0.2782", "Zr": "0.8171 0.1222 0.7203; 0.6827 0.6222 0.7203; 0.7438 0.3849 0.6289; 0.7558 0.8849 0.6289; 0.7546 0.1179 0.5384; 0.7447 0.6179 0.5384; 0.7427 0.3850 0.4487; 0.7563 0.8850 0.4487; 0.7453 0.6150 0.3574; 0.7533 0.1151 0.3574; 0.8566 0.8507 0.2794; 0.6418 0.3507 0.2793"}}, "notes_on_the_results": {"doubts": ["It isn't the lowest form, as even at the crystal's own lattice a film that we count as having left this phase lies 0.04 J/m² lower in r²SCAN+rVV10."]}, "run_times": ["a search of the faces with the learned potential PET-MAD, 6 runs (72 atoms): 245 to 826 s each on 16 vCPUs (AMD EPYC, Intel Xeon).", "relaxations with the learned potential PET-MAD, 3 runs (72 atoms): 44 to 53 s each on 8 vCPUs (AMD EPYC, Intel Xeon).", "a film's PBEsol single point in Quantum ESPRESSO (72 atoms): 1,508 s on 16 vCPUs (Intel Xeon).", "a crystal's PBEsol single point in Quantum ESPRESSO (24 atoms): 138 s on 8 vCPUs (AMD EPYC)."]}